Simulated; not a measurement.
{"formula": "HfZrP2S2", "space_group": "Imm2", "property": "electric field gradients and quadrupole couplings", "method": {"name": "r²SCAN", "program": "dft", "known_error": "In our tests on 74 crystals, 83 quadrupole couplings of various elements lay typically 10% from the measured ones, and within 25% four times in five, though small ones can be far off."}, "notes": ["The gradients are for atoms at rest. Vzz is the tensor's principal value of largest size. A coupling is the size of eQVzz/h, for the isotope's tabulated quadrupole moment Q (Stone, IAEA, INDC(NDS)-0833, 2021). A site's number counts its element's sites in the structure's order.", "Spin–orbit coupling is left out, which can move the gradients at and beside Hf. In our tests it moved some heavy elements' by next to nothing, and Bi's in Bi₂Se₃ by over half."], "caution": "Some of these results are doubtful; see the notes after them.", "structure": {"cell": {"a": 3.561, "b": 4.896, "c": 12.327}, "sites": [["Hf", "2a", 0, 0, 0], ["Zr", "2a", 0, 0, 0.2673], ["P", "4d", 0, 0.2277, 0.6329], ["S", "2b", 0, 0.5, 0.3487], ["S", "2b", 0, 0.5, 0.9221]], "relaxed_in": "r²SCAN", "starting_structure": "a calculated one from the Open Quantum Materials Database"}, "values": {"sites": {"Hf": {"Vzz_1e21_V_per_m2": -4.96, "asymmetry": 0.09, "isotope": "177Hf", "quadrupole_coupling_size_MHz": 404, "highest_NQR_line_MHz": 86.6}, "Zr": {"Vzz_1e21_V_per_m2": -1.98, "asymmetry": 0.31, "isotope": "91Zr", "quadrupole_coupling_size_MHz": 8.43, "highest_NQR_line_MHz": 2.49}, "P": {"Vzz_1e21_V_per_m2": 8.03, "asymmetry": 0.45}, "S1": {"Vzz_1e21_V_per_m2": 1.55, "asymmetry": 0.88, "Vzz_axis": "along c", "isotope": "33S", "quadrupole_coupling_size_MHz": 2.61, "highest_NQR_line_MHz": 1.46}, "S2": {"Vzz_1e21_V_per_m2": -1.25, "asymmetry": 0.94, "Vzz_axis": "along a", "isotope": "33S", "quadrupole_coupling_size_MHz": 2.1, "highest_NQR_line_MHz": 1.2}}}, "ground_state": {"method": "r²SCAN", "program": "dft", "energy_above_hull_meV_per_atom": 0, "magnetic_order": "none"}, "notes_on_the_results": {"notes": ["By Löwdin's projections, S1's p orbital along the axis of Vzz holds 1.53 electrons, and the two across it 1.55 each on average; S2's p orbital along the axis of Vzz holds 1.55 electrons, and the two across it 1.53 each on average. These counts move charge from anions to cations, so they compare only between sites with like neighbours, and to about 0.03 electron. In our tests an imbalance of under 0.2 electron followed the gradient poorly.", "At Hf, Zr and P, a coarser mesh of k-points may change the gradient by up to a quarter, or by 0.04 × 10²¹ V/m² where it is small.", "Where the asymmetry is near 1, Vzz's sign and axis say little."]}, "run_times": {"this_property": ["r²SCAN single point with electric field gradients, 2 runs (6 atoms): 13 s (1,920 k-points) and 24 s (3,840 k-points) on 16 vCPUs (AMD EPYC).", "r²SCAN single point (6 atoms, 800 k-points): 28 s on 4 vCPUs (AMD EPYC).", "Together these used 12 vCPU-minutes."]}}